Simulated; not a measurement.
{"property": "migration barrier, by several methods", "host": "La2O3", "host_structure": "hexagonal", "defect": "interstitial N", "charge": -3, "unpaired_electrons": 0, "definition": "The highest point of the lowest path that was found on which the guest can travel without end in at least one direction, counted from the defect's lowest form (a form is a relaxed local minimum), at a fixed charge and spin. As for diffusion in equilibrium, the path needn't pass through that form, though a guest that starts there has to get out of it first. The guest may take a host atom's site while that atom stays beside it (within 3.3 Å for the lowest form, unless the path has a lower one, and about 4.7 Å on the way, or 0.3 Å more in the larger cell). It leaves out the energy to form the defect, and any trapping at others. That path is r²SCAN's, for travel within the (0 0 1) plane. A rough first look in r²SCAN tried the charges +3, +1, −1 and −3. This one was taken as the lowest of those over part of the gap. It needn't be the stable one at a given Fermi level.", "in_every_method": "The structures are r²SCAN's, in fixed supercells on the host's r²SCAN lattice, and the other methods' values are at those. A method shares the doubts of those that it builds on. There is no zero-point, thermal or spin–orbit term, and the two functionals have no added dispersion term. The values are for supercells with no spin polarisation, and a state with opposite moments on two parts of the defect can be lower. A charged cell has a uniform background, and no correction, which would nearly cancel in a barrier.", "check_against_measurements": "The only measured barriers of interstitials in oxides were of H, Li and He in TiO₂, SnO₂ and In₂O₃. The methods agreed far better with each other than with those. The search can miss a lower form or path, which no later method would mend, and a measured barrier can include trapping or be along a harder direction.", "methods": [{"method": "r²SCAN", "program": "dft", "how": "Plane-wave PAW DFT, on the host's r²SCAN lattice, with the supercell fixed and all atoms free. Forms were relaxed from many starts and joined by climbing-image elastic bands, in r²SCAN at 420 eV, in 90 sites with one mean-value k-point. The search then went on from its low forms and hops in 240 sites with the Γ point. In all it took 185 relaxations and 139 bands in r²SCAN. r²SCAN's barrier is from single points on the deciding structures, at 520 eV with one mean-value k-point. Those runs were made earlier, and aren't among the times below.", "known_error": "It missed 5 measured barriers in oxides by 0.42 eV on average (at worst 1.16 too low).", "barrier_eV": 1.14}, {"method": "HSE06", "program": "dft", "how": "r²SCAN's value, plus the change from r²SCAN to HSE06 in self-consistent single points, in 90 sites at 520 eV with one mean-value k-point.", "known_error": "It missed 5 measured barriers in oxides by 0.44 eV on average (at worst 1.17 too low).", "barrier_eV": 1.0}, {"method": "RPA+ on r²SCAN's orbitals", "program": "dft", "how": "r²SCAN's value, plus the change from r²SCAN to exact exchange with random-phase correlation and a local short-range correction, evaluated once on r²SCAN's orbitals. That is for the whole cell of 90 sites at 500 eV, without the cores' correlation, at the one k-point (½, ½, 0).", "known_error": "It missed 5 measured barriers in oxides by 0.47 eV on average (at worst 1.16 too low). Another k-point moved its change by up to 0.24 eV in a test with a small gap, and by 0.03 or less in four others.", "barrier_eV": 1.48, "each_run_with_its_scf": ["28.5 minutes on 32 vCPUs, with 27 GiB", "32.8 minutes on 32 vCPUs, with 27 GiB"]}, {"method": "RPA+ on HSE06's orbitals", "program": "dft", "how": "HSE06's value, plus the change from HSE06 to exact exchange with random-phase correlation and a local short-range correction, evaluated once on HSE06's orbitals. That is for the whole cell of 90 sites at 500 eV, without the cores' correlation, at the one k-point (½, ½, 0).", "known_error": "It missed 5 measured barriers in oxides by 0.47 eV on average (at worst 1.16 too low). Other k-points moved its change by up to 0.05 eV in five hops in Si and Ge.", "barrier_eV": 1.5, "each_run_with_its_scf": ["41.6 minutes on 32 vCPUs, with 43 GiB", "36.3 minutes on 32 vCPUs, with 42 GiB"]}, {"method": "CCSD(T) embedded in RPA+", "program": "dft", "how": "The value in RPA+ on HSE06's orbitals, plus the change when coupled cluster with singles, doubles and perturbative triples replaces it for a region around the defect, in the same cell and at the same k-point. It keeps about 8 to 11 virtual natural orbitals for each occupied one, with an MP2 correction for more. The rest of the crystal stays in RPA+.", "known_error": "It missed 5 measured barriers in oxides by 0.46 eV on average (at worst 1.13 too low). A larger region or more virtual orbitals moved it by up to 0.03 eV in five simple closed-shell hops.", "why_null": "It wasn't run, since a region of whole shells, with all the nearest neighbours of the atoms that change, would have over about 48 occupied orbitals, the limit that was set for these machines' memory.", "barrier_eV": null}], "structures": {"about": "r²SCAN's places in the smaller cell, in Å, of the atoms near the change, at the minimum and then at the saddle, where like atoms are paired by nearness. The saddle needn't lie beside the minimum, so the arrows needn't show a single hop, and an atom's periodic image may be nearer to the guest than the place that is shown.", "unit_cell_ang": [[3.936, 0.0, 0.0], [-1.968, 3.408, 0.0], [0.0, 0.0, 6.124]], "supercell_ang": [[-5.904, 10.225, 0.0], [-5.904, -10.225, 0.0], [0.0, 6.817, 12.248]], "atoms": ["N 0.00 0.00 0.00 → -1.35 1.16 2.75", "O 0.00 2.25 3.90 → 0.10 2.36 5.12", "O -2.00 1.15 2.13 → -2.25 1.12 0.42", "O 0.00 0.00 -3.14 → 0.30 -0.11 -0.11", "La -1.99 1.15 4.55 → -1.95 1.12 4.82", "La -1.83 1.06 -1.64 → -1.94 1.13 -1.72", "La 0.00 2.24 1.43 → -0.14 2.21 1.22", "La -3.94 2.26 1.44 → -3.89 2.25 1.55", "La 0.00 4.51 4.59 → 0.00 4.60 4.61", "La 1.99 1.15 4.55 → 1.97 1.13 4.57", "La -1.94 -1.12 1.43 → -1.95 -0.92 1.63", "La 0.00 2.20 7.57 → 0.02 2.27 7.56", "La 1.94 -1.13 1.43 → 1.93 -1.09 1.49", "La 1.83 1.05 -1.65 → 2.00 1.10 -1.56", "La -0.01 -2.12 -1.65 → 0.01 -2.28 -1.53", "La 1.86 -1.09 -4.58 → 2.01 -1.17 -4.67", "La 0.00 2.15 -4.58 → 0.05 2.31 -4.69", "La -1.87 -1.07 -4.58 → -2.00 -1.19 -4.68", "O 2.12 1.21 -4.14 → 1.97 1.13 -4.01", "O -0.01 -2.44 -4.13 → -0.01 -2.30 -4.04", "O -2.11 1.23 -4.12 → -1.95 1.14 -4.21", "O 2.12 -1.24 -2.17 → 1.98 -1.17 -2.26", "O 0.01 2.46 -2.18 → 0.04 2.30 -2.20", "O -2.14 -1.22 -2.17 → -1.96 -1.16 -2.22", "O -4.02 -0.04 0.02 → -4.42 -0.29 -0.11", "O 1.98 3.34 6.02 → 2.29 3.60 6.19", "O -1.97 3.48 0.00 → -1.90 3.83 -0.10", "O -1.95 -1.13 3.90 → -2.04 -1.22 4.08", "O -1.99 3.33 6.00 → -2.25 3.59 6.19", "O -3.96 2.28 3.90 → -3.96 2.24 3.96", "O 0.00 0.00 6.10 → 0.01 -0.30 6.20", "O 0.00 4.56 2.17 → 0.03 4.44 2.22", "O 2.01 1.15 2.14 → 1.92 1.23 2.17", "O -0.01 0.00 -6.21 → 0.04 -0.06 -6.22", "O 0.00 -2.32 2.13 → -0.04 -2.25 2.12"]}, "run_times": ["r²SCAN single point, in the DFT code, 2 runs (91 atoms): 16 s each on 16 vCPUs (AMD EPYC).", "HSE06 single point, in the DFT code, 2 runs (91 atoms): 72 to 75 s each on 16 vCPUs (AMD EPYC).", "RPA+ single point on r²SCAN's orbitals, in the DFT code, 2 runs (91 atoms): 1,712 to 1,972 s each on 32 vCPUs (AMD EPYC).", "RPA+ single point on HSE06's orbitals, in the DFT code, 2 runs (91 atoms): 2,179 to 2,500 s each on 32 vCPUs (AMD EPYC)."]}